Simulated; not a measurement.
{"reaction": "As(OiPr)3 → AsH(OiPr)2 + Me2CO", "what": "β-Hydride elimination from OiPr in triisopropoxyarsine, in the gas", "ligands": {"OiPr": "isopropoxo"}, "about": "Each species is calculated as one uncharged molecule in vacuum, in its lowest form found, whatever its form in a real solid, liquid or vapour. Molecules are chosen to fill series, and some have never been made.", "series": ["β-Hydride elimination from OiPr in M(OiPr)3, in the gas", "β-Hydride elimination from X in AsX3, in the gas"], "method": {"program": "The DFT code, in Gaussian basis sets, with all electrons and scalar relativity (X2C).", "structures": "Shapes, conformers and spins were searched with the learned potential OrbMol-v2. The lowest few of each spin were then relaxed in PBE0-D3(BJ), which also gave the harmonic vibrations. That used x2c-TZVPPall on C and H, and the energies' basis on other atoms.", "energies": "Single points on those structures, each with a search for lower electronic states, in x2c-TZVPPall (quadruple zeta from K on) with added diffuse functions, and with no counterpoise correction. Open shells are unrestricted, and so is a singlet where that lowers it. Each species has the spin that is lowest in ωB97M-V, which is the main method. ωB97M(2) is a double hybrid.", "CCSD(T)": "On restricted Hartree–Fock orbitals, in x2c-TZVPPall, plus MP2's change on going to x2c-QZVPPall with added diffuse functions. Hf to Hg instead have cc-pwCVTZ-PP and cc-pwCVQZ-PP, with core potentials. The valence is correlated, with any shells just under it, and the rest is frozen. It isn't extrapolated to a complete basis.", "thermal_terms": "An ideal gas at 1 bar, of rigid rotors with PBE0-D3(BJ)'s unscaled harmonic vibrations. The entropy of modes under about 100 cm⁻¹ is damped by Grimme's formula. Only one conformer counts, so entropies and free energies of floppy molecules are rough. All the methods share these terms, and the spin–orbit shift.", "charges_and_bond_orders": "Intrinsic charges and spin populations come from the DFT code's own form of intrinsic atomic orbitals, and bond orders are Wiberg–Mayer indices in similar orbitals.", "spin_orbit_coupling": "Only degenerate radicals' first-order lowering is counted, from their PBE0 orbitals, or for a free atom from the DFT code's built-in PBE atom."}, "check_against_measurements": "This kind of step is unchecked, as the check had no such case. On 16 measured enthalpies of reductive elimination (of H2, CH4, SiH4 or a halogen, mostly from groups 13 and 14), ωB97M-V is off by a mean of 11 kJ/mol (3.7%), and passes the marks that were set beforehand.", "check_of_the_search": "Of 139 random reactions that were searched again, with 2.5 times the effort and other random starts, 0 of 263 species and 2 of 32 saddles came out over 4 kJ/mol lower. The largest fall in a barrier was 41 kJ/mol (13%). The reaction enthalpies moved by a mean of 0.1 kJ/mol (0.04%). That leaves out 1 whose repeat hadn't ended.", "products_less_reactants": {"enthalpy_at_298_K_kJ_per_mol": {"ωB97M-V": 96.3, "PBE0-D3(BJ)": 95.4, "r²SCAN-D4": 95.3, "ωB97M(2)": 99.0, "CCSD(T)": 97.6}, "agreement": "The 5 values agree on its sign. They span 4 kJ/mol, or 4% of ωB97M-V's.", "its_parts_kJ_per_mol": {"ωB97M-V electronic energy": 112.1, "spin–orbit shift": 0.0, "PBE0-D3(BJ) zero-point energy": -17.4, "heating to 298 K": 1.6}, "PBE0-D3(BJ)_entropy_at_298_K_J_per_mol_K": 191, "ωB97M-V_Gibbs_energy_at_1_bar_kJ_per_mol": {"298 K": 39, "500 K": -1, "700 K": -40}, "D3(BJ)_dispersion's_part_of_PBE0's_value_kJ_per_mol": 15.3}, "barrier": {"path": "One step, in the reactant's spin, in which a hydrogen moves from the ligand's β carbon to the centre, through a four-membered ring. No other mechanism was searched, and one may be faster.", "search": "It's the lowest found in 48 tries with the learned potential OrbMol-v2, refined in PBE0-D3(BJ). Only the potential's own saddle, which lies close by, was followed downhill to both sides.", "check_against_measurements": "This reaction counts as unchecked, as the check had too few cases like it. A check on 9 measured activation energies (of β-hydride elimination from alkyls of B, Al and Ga, and of the decay of SiH4, Si2H6 and GeH4) missed its marks, as only 5 gave a saddle in PBE0. With ωB97M-V added for such saddles, 9 of the same cases give one, and ωB97M-V is off by a mean of 10 kJ/mol (6.3%), and most on Si2H6, whose saddle lies under its products. Its changes between like molecules are 83% off, and too few are clear for a verdict.", "from_the_separate_reactants_to_the_saddle_without_tunnelling": {"enthalpy_at_298_K_kJ_per_mol": {"ωB97M-V": 205.9, "PBE0-D3(BJ)": 190.0, "r²SCAN-D4": 179.2, "ωB97M(2)": 207.1, "CCSD(T)": 208.0}, "agreement": "The 5 values agree on its sign. They span 29 kJ/mol, or 14% of ωB97M-V's.", "its_parts_kJ_per_mol": {"ωB97M-V electronic energy": 220.4, "spin–orbit shift": 0.0, "PBE0-D3(BJ) zero-point energy": -13.4, "heating to 298 K": -1.2}, "PBE0-D3(BJ)_entropy_at_298_K_J_per_mol_K": -10, "ωB97M-V_Gibbs_energy_at_1_bar_kJ_per_mol": {"298 K": 209, "500 K": 210, "700 K": 210}, "D3(BJ)_dispersion's_part_of_PBE0's_value_kJ_per_mol": -2.9}, "saddle_in_PBE0-D3(BJ)": {"imaginary_wavenumber_cm⁻¹": 367, "breaking": [{"bond": "C–H", "length_Å": 1.307, "order": 0.5}, {"bond": "As–O", "length_Å": 2.183, "order": 0.3}], "forming": [{"bond": "As–H", "length_Å": 1.784, "order": 0.33}], "moving_hydrogen's_intrinsic_charge_e": 0.0, "centre's_intrinsic_charge_e": 1.2, "atoms_Å": "As 0.000 0.000 0.000; C -3.774 0.635 1.509; C -2.863 -0.074 0.531; C -3.101 -1.571 0.507; O -1.524 0.204 0.923; H -3.622 0.250 2.519; H -3.570 1.706 1.516; H -4.821 0.484 1.235; H -3.023 0.326 -0.474; H -2.449 -2.055 -0.222; H -4.135 -1.790 0.232; H -2.908 -2.001 1.492; C 0.416 -3.205 -1.030; C 1.163 -2.150 -0.238; C 2.072 -2.698 0.845; O 1.633 -1.124 -0.915; H -0.042 -3.958 -0.388; H 1.137 -3.697 -1.690; H -0.352 -2.746 -1.653; H 0.188 -1.700 0.508; H 2.927 -3.167 0.350; H 1.577 -3.442 1.471; H 2.450 -1.885 1.464; C -1.375 -0.303 -3.805; C -0.268 -0.083 -2.800; C 0.431 1.247 -2.977; O -0.888 -0.161 -1.508; H -1.868 -1.261 -3.633; H -2.125 0.487 -3.733; H -0.968 -0.302 -4.818; H 0.475 -0.880 -2.867; H 0.859 1.320 -3.978; H -0.271 2.073 -2.841; H 1.250 1.350 -2.262"}}, "rates": {"method": "Transition-state theory for this one path, with no tunnelling or recrossing. It's capped where the step or its reverse would outrun the collisions of hard spheres 5 Å across. It's the forward rate alone, in the high-pressure limit, so a small molecule at a reactor's pressure can be far slower, and a surface far faster. The rates aren't checked against measurements, and an error of 10 kJ/mol changes one 8-fold at 300 °C. The methods share their entropies, whose error can be tenfold too, and isn't in the spread.", "200 °C": {"log10_of_the_rate_per_s": {"ωB97M-V": -10.1, "PBE0-D3(BJ)": -8.4, "r²SCAN-D4": -7.2, "ωB97M(2)": -10.3, "CCSD(T)": -10.4}, "spread_across_methods_in_powers_of_ten": 3.2, "in_ωB97M-V": {"set_by": "the saddle", "ΔH_kJ_per_mol": 205, "log10_of_the_prefactor_of_exp(−ΔH/RT)_per_s": 12.5}}, "300 °C": {"log10_of_the_rate_per_s": {"ωB97M-V": -6.1, "PBE0-D3(BJ)": -4.6, "r²SCAN-D4": -3.6, "ωB97M(2)": -6.2, "CCSD(T)": -6.3}, "spread_across_methods_in_powers_of_ten": 2.6, "in_ωB97M-V": {"set_by": "the saddle", "ΔH_kJ_per_mol": 205, "log10_of_the_prefactor_of_exp(−ΔH/RT)_per_s": 12.6}}, "400 °C": {"log10_of_the_rate_per_s": {"ωB97M-V": -3.2, "PBE0-D3(BJ)": -1.9, "r²SCAN-D4": -1.1, "ωB97M(2)": -3.3, "CCSD(T)": -3.3}, "spread_across_methods_in_powers_of_ten": 2.2, "in_ωB97M-V": {"set_by": "the saddle", "ΔH_kJ_per_mol": 205, "log10_of_the_prefactor_of_exp(−ΔH/RT)_per_s": 12.7}}}, "species": [{"species": "As(OiPr)3", "name": "triisopropoxyarsine", "formula": "C9H21AsO3", "spin": "singlet", "starts_relaxed": {"by the learned potential": 48, "by DFT, until clearly higher": 2}, "in_PBE0-D3(BJ)": {"bonds_to_the_centre": [{"ligand": "OiPr", "count": 1, "distances_Å": {"As–O": 1.754}, "bond_order": 0.86, "relaxed_force_constant_N_per_m": 370, "ligand's_intrinsic_charge_e": -0.39}, {"ligand": "OiPr", "count": 1, "distances_Å": {"As–O": 1.791}, "bond_order": 0.78, "relaxed_force_constant_N_per_m": 321, "ligand's_intrinsic_charge_e": -0.43}, {"ligand": "OiPr", "count": 1, "distances_Å": {"As–O": 1.773}, "bond_order": 0.8, "relaxed_force_constant_N_per_m": 356, "ligand's_intrinsic_charge_e": -0.41}], "angles_degrees": {"O–As–O": [94, 96, 102]}, "centre's_charge_e": {"intrinsic": 1.23, "Bader": 1.8}, "dipole_moment_D": 1.7, "highest_filled_level_eV": -7.35, "orbital_gap_eV": 7.13, "zero_point_energy_kJ_per_mol": 775.7, "entropy_at_298_K_J_per_mol_K": 565, "strongest_harmonic_infrared_bands_[cm⁻¹,km/mol]": [[867, 108], [982, 213], [992, 189], [1142, 221], [3132, 191]], "atoms_Å": "As 0.000 0.000 0.000; C 2.888 2.116 0.826; C 1.385 2.221 0.966; C 0.968 3.129 2.101; O 0.849 0.915 1.232; H 3.145 1.453 0.001; H 3.322 3.099 0.634; H 3.325 1.720 1.745; H 0.959 2.594 0.029; H 1.367 4.134 1.950; H -0.118 3.195 2.166; H 1.348 2.746 3.050; C -2.738 1.943 1.084; C -2.525 1.090 -0.150; C -3.427 1.493 -1.295; O -1.179 1.205 -0.604; H -3.772 1.875 1.429; H -2.517 2.988 0.857; H -2.083 1.624 1.897; H -2.734 0.040 0.109; H -3.252 0.858 -2.165; H -3.226 2.528 -1.581; H -4.477 1.412 -1.009; C 1.858 -0.977 -3.200; C 0.780 -0.086 -2.623; C 0.553 1.166 -3.444; O 1.169 0.288 -1.301; H 1.604 -1.284 -4.216; H 1.988 -1.872 -2.589; H 2.809 -0.441 -3.228; H -0.163 -0.652 -2.584; H -0.226 1.777 -2.991; H 1.474 1.752 -3.488; H 0.258 0.911 -4.464"}}, {"species": "AsH(OiPr)2", "name": "diisopropoxyarsine", "formula": "C6H15AsO2", "spin": "singlet", "starts_relaxed": {"by the learned potential": 32, "by DFT, until clearly higher": 3}, "in_PBE0-D3(BJ)": {"bonds_to_the_centre": [{"ligand": "H", "count": 1, "distances_Å": {"As–H": 1.534}, "bond_order": 0.93, "relaxed_force_constant_N_per_m": 261, "ligand's_intrinsic_charge_e": -0.07}, {"ligand": "OiPr", "count": 1, "distances_Å": {"As–O": 1.788}, "bond_order": 0.82, "relaxed_force_constant_N_per_m": 343, "ligand's_intrinsic_charge_e": -0.41}, {"ligand": "OiPr", "count": 1, "distances_Å": {"As–O": 1.776}, "bond_order": 0.83, "relaxed_force_constant_N_per_m": 348, "ligand's_intrinsic_charge_e": -0.4}], "angles_degrees": {"H–As–O": [90, 97], "O–As–O": [102]}, "centre's_charge_e": {"intrinsic": 0.87, "Bader": 1.5}, "dipole_moment_D": 0.54, "highest_filled_level_eV": -7.46, "orbital_gap_eV": 7.22, "zero_point_energy_kJ_per_mol": 538.8, "entropy_at_298_K_J_per_mol_K": 461, "strongest_harmonic_infrared_bands_[cm⁻¹,km/mol]": [[661, 82], [982, 148], [1144, 122], [2117, 151], [3134, 83]], "atoms_Å": "As 0.000 0.000 0.000; H -1.145 1.016 -0.106; C -0.131 -3.012 1.667; C -0.675 -2.641 0.301; C -1.806 -3.546 -0.132; O -1.180 -1.307 0.307; H 0.237 -4.040 1.668; H 0.689 -2.351 1.954; H -0.920 -2.926 2.417; H 0.140 -2.713 -0.436; H -2.633 -3.475 0.578; H -1.474 -4.585 -0.173; H -2.175 -3.258 -1.117; C -0.585 2.339 2.613; C -0.451 0.831 2.618; C 0.006 0.298 3.958; O 0.517 0.433 1.643; H -1.331 2.664 3.342; H -0.895 2.701 1.631; H 0.371 2.802 2.865; H -1.416 0.374 2.367; H 0.987 0.706 4.211; H -0.699 0.579 4.743; H 0.082 -0.789 3.933"}}, {"species": "Me2CO", "name": "acetone", "formula": "C3H6O", "smiles": "CC(C)=O", "spin": "singlet"}], "run_times": ["search over shapes, conformers and spins, with the learned potential OrbMol-v2, 3 runs (10 to 34 atoms): 17 to 539 s each on 4 vCPUs (AMD EPYC, Intel Xeon).", "PBE0-D3(BJ) relaxations and vibrations, in the DFT code (34 atoms): 447 s on 16 vCPUs (AMD EPYC).", "single points in four functionals, with PBE0's charges and bond orders, in the DFT code, 2 runs (34 atoms): 197 to 218 s each on 16 vCPUs (AMD EPYC).", "PBE0-D3(BJ) relaxations and vibrations, in the DFT code (24 atoms): 435 s on 8 vCPUs (AMD EPYC).", "single points in four functionals, with PBE0's charges and bond orders, in the DFT code (24 atoms): 191 s on 8 vCPUs (AMD EPYC).", "PBE0-D3(BJ) relaxations and vibrations, in the DFT code (10 atoms): 15 s on 4 vCPUs (AMD EPYC).", "single points in four functionals, with PBE0's charges and bond orders, in the DFT code (10 atoms): 29 s on 4 vCPUs (AMD EPYC).", "CCSD(T) in a triple-zeta basis, and MP2 in a quadruple-zeta one, in the DFT code, 3 runs (24 to 34 atoms): 25 to 72 s each on one H200.", "CCSD(T) in a triple-zeta basis, and MP2 in a quadruple-zeta one, in the DFT code (10 atoms): 11 s on 8 vCPUs (AMD EPYC).", "search for the saddle point, with the learned potential OrbMol-v2 (34 atoms): 1,176 s on 4 vCPUs (AMD EPYC).", "PBE0-D3(BJ) saddle search and vibrations, in the DFT code (34 atoms): 327 s on 16 vCPUs (AMD EPYC)."]}